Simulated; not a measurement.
{"formula": "Cu2CdSn0.333Ge0.667Se4", "space_group": "I-42m", "property": "random alloy", "of": {"alloy": "Cu2CdSn1-xGexSe4", "x": 0.667}, "method": {"name": "r²SCAN on a special quasirandom cell of 96 atoms, at 0 K and without the entropy of mixing; the gap is HSE06's without spin–orbit coupling, self-consistent on one k-point, plus what a dense mesh adds in the end members, and with degenerate band edges averaged", "program": "The DFT code, and icet 4.0 for the arrangement", "known_error": "In our tests on 80 compounds of Cu or Ag, HSE06 missed the measured gap by 0.35 eV on average, and was usually too narrow."}, "notes": ["The gap with spin–orbit coupling is HSE06's, less the 0.05 eV that the coupling takes from the end members' gaps in r²SCAN, in proportion.", "In our tests two codes' mixing energies differed by up to 1.3 meV per atom, which here would be 0.05 eV in the interaction parameter.", "The cell holds only 4 Sn atoms, so it is a rough stand-in for a random alloy, above all for the bowing.", "The distances are means over each shared site's 4 nearest atoms."], "values": {"band_gap_eV": 0.76, "band_gap_with_spin_orbit_eV": 0.71, "gap_type": "direct", "valence_top_at": "Γ", "conduction_bottom_at": "Γ", "bowing_at_this_x_eV": 0.05, "end_members_gaps_in_this_structure_eV": {"Cu2CdSnSe4": 0.61, "Cu2CdGeSe4": 0.85}, "mixing_energy_meV_per_atom": 1.9, "interaction_parameter_eV_per_shared_site": 0.067, "formation_energy_eV_per_atom": -0.427, "density_g_per_cm3": 5.66, "volume_Å3_per_atom": 23.57, "volume_above_vegards_law_percent": 0.0, "mean_nearest_neighbour_distances_Å": {"Sn–Se": 2.57, "Ge–Se": 2.41}}, "structure": {"cell": {"a": 5.798, "c": 11.222}, "sites": [["Cu", "4d", 0, 0.5, 0.25], ["Cd", "2a", 0, 0, 0], [{"Sn": 0.333, "Ge": 0.667}, "2b", 0, 0, 0.5], ["Se", "8i", 0.2352, 0.2352, 0.363]], "relaxed_in": "r²SCAN", "starting_structure": "one between the relaxed Cu2CdSnSe4 and Cu2CdGeSe4, both begun in the structure of Cu2CdSnSe4, which is a measured one from the Crystallography Open Database"}, "ground_state": {"method": "r²SCAN", "program": "dft", "energy_above_hull_meV_per_atom": 10}, "notes_on_the_results": {"notes": ["r²SCAN's own gap comes to 0.08 eV, which is too near zero to be told.", "Among measured and predicted phases the hull is of Cu3GeSe4 (I-42m), CdSe (P6_3mc) and SnSe (Pnma), and lies 8 meV per atom below the end members in this structure, from which the mixing energy is taken.", "The structure is the supercell's average, in Cu2CdSnSe4's symmetry, and the atoms lie up to 0.12 Å from its sites. A learned potential took the relaxation's first steps, and DFT finished it.", "The formation energy is relative to fcc Cu, hcp Cd, diamond Ge, grey Sn and trigonal Se."]}, "run_times": {"this_property": ["r²SCAN single point, 5 runs (8 atoms): from 11 s (200 k-points, light settings) to 22 s (432 k-points) on 4 vCPUs (Intel Xeon), summing to 90 s.", "r²SCAN relaxation (8 atoms, 200 k-points, 4 steps): 31 s on 4 vCPUs (Intel Xeon).", "r²SCAN single point with band energies, 6 runs: from 15 s (8 atoms, 12 k-points, bands at 3 k-points) to 6.4 min (96 atoms, 1 k-point, bands at 5 k-points) on 4 vCPUs (Intel Xeon), summing to 8.5 min.", "r²SCAN single point with band energies (8 atoms, 245 k-points, bands at 336 k-points): 26 s on 16 vCPUs (Intel Xeon).", "r²SCAN single point with density of states (8 atoms, 5×5×5 k-mesh, 10×10×10 k-mesh for the density of states): 40 s on 4 vCPUs (Intel Xeon).", "r²SCAN+SOC single point with density of states (8 atoms, 5×5×5 k-mesh, 10×10×10 k-mesh for the density of states): 2.6 min on 16 vCPUs (Intel Xeon).", "r²SCAN+SOC single point with band energies (8 atoms, 5×5×5 k-mesh, bands at 10 k-points): 56 s on 16 vCPUs (Intel Xeon).", "r²SCAN+SOC single point with band energies, 2 runs (8 atoms, 12 k-points, bands at 3 k-points): 55 to 63 s each on 4 vCPUs (Intel Xeon).", "The learned potential PET-MAD, first guess at the structure, which DFT may not use (8 atoms): 10 s on 4 vCPUs (Intel Xeon).", "r²SCAN single point, 7 runs (8 atoms): from 9 s (75 k-points, light settings) to 24 s (200 k-points) on 4 vCPUs, summing to 2.1 min.", "r²SCAN relaxation (8 atoms, 5×5×5 k-mesh, 5 steps): 20 s on 4 vCPUs (Intel Xeon).", "r²SCAN relaxation (96 atoms, 2×2×2 k-mesh, 4 steps): 1.8 min on 16 vCPUs (AMD EPYC).", "r²SCAN single point with band energies, 3 runs (8 atoms, 147 k-points): from 17 s (bands at 3 k-points) to 37 s (bands at 70 k-points) on 4 vCPUs (Intel Xeon), summing to 72 s.", "The learned potential PET-MAD, relaxations of the shaken end members, with the choice of their supercell (96 atoms): 52 s on 4 vCPUs (Intel Xeon).", "HSE06 single point with band energies, 2 runs (8 atoms, 75 k-points, bands at 3 k-points): 98 s to 1.9 min each on 4 vCPUs (Intel Xeon).", "HSE06 single point with band energies, 2 runs (8 atoms, 12 k-points, bands at 3 k-points): 33 to 51 s each on 16 vCPUs (Intel Xeon).", "icet and the learned potential PET-MAD, search for a special quasirandom structure, and its relaxation to start DFT from (96 atoms): 36 s on 4 vCPUs (Intel Xeon).", "HSE06 single point with unfolded bands (96 atoms, 1 k-point, bands at 1 k-point): 29 min on 32 vCPUs (Intel Xeon).", "HSE06 single point with unfolded bands (96 atoms, 1 k-point, bands at 1 k-point): 64 min on 60 vCPUs (Intel Xeon).", "Together these used 83 vCPU-hours.", "Of these, the runs added for a random alloy's supercell (methods run: r²SCAN, a learned potential, HSE06, r²SCAN+SOC) used 82 vCPU-hours.", "A calculation may also rest on runs that weren't added for it.", "Its runs, timed or not, include those on its pure end members."]}}